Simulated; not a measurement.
{"formula": "Na2BaOsO5", "space_group": "Immm", "property": "orbital make-up of the electronic states", "method": {"name": "r²SCAN, with Löwdin's projections of the states", "program": "our DFT code", "known_error": "In our tests on 61 crystals, our DFT code and VASP agreed within 0.05 eV on a centre and 1 point on a share nine times in ten, but another choice of orbitals often changes a share by 10 to 60% of itself, and typically moves a centre by 0.1 eV, or by 0.3 for an early metal's d and 0.7 for a metal's p."}, "notes": ["Our DFT code projects the states on free atoms' orbitals, made orthogonal by Löwdin's method, and our own script averages over energy, so counts and shares are approximate.", "A shell's centre is the mean energy of the middle 80% of its filled states, over all its element's atoms, and its marks are the means around their 10% and 90% points. Its count includes its share of the bonds, so a formally empty shell has one too.", "What a shell has below the lowest energy that is counted, as in the 2s bands of N, O and F, is left out, so its count can be short.", "Energies are from the valence-band top, and states are counted down to −12 eV, or −17 for Ba 5p. A shell may have gaps between its marks, so its centre is a mean and needn't be a level. Weight in a distant band can pull a mark far out, and the centre too.", "The shares of the highest filled and the lowest empty state are means over any states that are degenerate with them. Those within 0.3 eV can differ, since a flatter band nearby can outweigh that state.", "The rest of the states lies in shells that aren't named, such as most elements' outer s, or in no orbital, as between the atoms. Most metals' empty p shells aren't projected on, so their neighbours' counts and shares take in part of that weight.", "The empty d shell of Ba is projected on for the shares, and not for the counts.", "The d shell of Ba is wide enough to take in part of the neighbours' states, so its weight in the filled states can be too high.", "These states are calculated without spin–orbit coupling, which would split Ba 5p and Os 5d.", "The remaining notes are on the crystal's structure and ground state.", "The magnetic orders were compared without spin–orbit coupling, which is strong on Os, and can change which is lowest.", "r²SCAN can choose the wrong magnetic order, or give one to a crystal that really has none."], "caution": "The crystal's structure or ground state is in some doubt; see the notes after the results.", "values": {"filled_shells": {"Ba 5p": {"electrons_per_atom": 5.9, "centre_eV": -11.98, "lower_mark_eV": -12.2, "upper_mark_eV": -10.8}, "Os 5d": {"electrons_per_atom": 5.1, "centre_eV": -5.37, "lower_mark_eV": -7.3, "upper_mark_eV": -0.3}, "O 2p": {"electrons_per_atom": 5.0, "centre_eV": -3.38, "lower_mark_eV": -6.3, "upper_mark_eV": -1.5}}, "shares_within_0.3_eV_of_the_valence_band_top_percent": {"O 2p": 53, "Os 5d": 42, "Ba 5d": 2, "the rest": 3}, "shares_within_0.3_eV_of_the_conduction_band_bottom_percent": {"Os 5d": 48, "O 2p": 40, "Ba 5d": 7, "the rest": 5}, "shares_of_the_highest_filled_state_percent": {"O 2p": 61, "Os 5d": 37, "the rest": 2}, "shares_of_the_lowest_empty_state_percent": {"Os 5d": 51, "O 2p": 32, "Ba 5d": 12, "the rest": 5}}, "structure": {"cell": {"a": 3.883, "b": 5.784, "c": 11.046}, "sites": [["Na", "4i", 0, 0, 0.2805], ["Ba", "2b", 0, 0.5, 0.5], ["Os", "2d", 0.5, 0, 0.5], ["O", "2c", 0.5, 0.5, 0], ["O", "8l", 0, 0.267, 0.1217]], "relaxed_in": "r²SCAN", "starting_structure": "a calculated one from the Alexandria database"}, "ground_state": {"method": "r²SCAN", "program": "our DFT code", "energy_above_hull_meV_per_atom": 57, "magnetic_order": "antiferromagnetic"}, "notes_on_the_results": {"notes": ["The highest energy at which Ba 5p holds most of the states is −11.64 eV, and the next band begins 2.50 eV above that.", "The remaining notes are on the crystal's structure and ground state.", "Without a U, the gap in r²SCAN of a compound with moments on an open d shell can be several times too narrow."]}, "run_times": {"this_property": ["Our DFT code, r²SCAN single point with density of states, 2 runs (18 atoms, 180 k-points, 900-point k-mesh for the density of states, spin-polarised): 60 to 67 s each on 16 vCPUs (Intel Xeon).", "Of these, the runs added for the analysis of the shells (methods run: r²SCAN) used 16 vCPU-minutes.", "Of these, the runs added for the analysis of the band edges (methods run: r²SCAN) used 18 vCPU-minutes.", "A calculation may also rest on runs that weren't added for it."]}}